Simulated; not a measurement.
{"formula": "C4H6K2MoO11", "space_group": "P2_1", "property": "orbital make-up of the electronic states", "method": {"name": "r²SCAN+U+rVV10 (U = 2.7 eV on Mo), with Löwdin's projections of the states", "program": "our DFT code", "known_error": "In our tests on eleven compounds of Cr to Ni, VASP's U, which acts on other orbitals than our DFT code's, gave the d states 1 to 9 points more of the valence edge, in one made the lowest empty state another band's, and moved the d states' centre up by up to 0.4 eV and the anion's p down by up to 0.6 in the five where those were compared, while another choice of orbitals often changes a share by 10 to 60% of itself."}, "notes": ["Our DFT code projects the states on free atoms' orbitals, made orthogonal by Löwdin's method, and our own script averages over energy, so counts and shares are approximate.", "A shell's centre is the mean energy of the middle 80% of its filled states, over all its element's atoms, and its marks are the means around their 10% and 90% points. Its count includes its share of the bonds, so a formally empty shell has one too.", "What a shell has below the lowest energy that is counted, as in the 2s bands of N, O and F, is left out, so its count can be short.", "Energies are from the valence-band top, and states are counted down to −12 eV, or −17 for K 3p. A shell may have gaps between its marks, so its centre is a mean and needn't be a level. Weight in a distant band can pull a mark far out, and the centre too.", "The U lowers the filled states of the shell that it acts on and raises the empty ones, so these figures depend on its size.", "The shares of the highest filled and the lowest empty state are means over any states that are degenerate with them. Those within 0.3 eV can differ, since a flatter band nearby can outweigh that state.", "The rest of the states lies in shells that aren't named, such as most elements' outer s, or in no orbital, as between the atoms. Most metals' empty p shells aren't projected on, so their neighbours' counts and shares take in part of that weight.", "The remaining notes are on the crystal's structure and ground state.", "In our tests on oxides, the gap in r²SCAN with a U missed measured ones by 0.5 eV on average, and was about as often too wide as too narrow."], "structure": {"cell": {"a": 7.12, "b": 10.497, "c": 7.443, "beta": 95.03}, "sites": [["K", "2a", 0.0887, 0, 0.287], ["K", "2a", 0.3612, 0.2781, 0.0071], ["Mo", "2a", 0.0948, 0.9079, 0.7708], ["H", "2a", 0.1021, 0.1896, 0.6681], ["H", "2a", 0.1792, 0.2896, 0.5495], ["H", "2a", 0.2096, 0.7038, 0.3338], ["H", "2a", 0.3098, 0.5969, 0.8299], ["H", "2a", 0.3814, 0.4399, 0.4044], ["H", "2a", 0.5105, 0.5735, 0.3409], ["C", "2a", 0.2087, 0.6004, 0.3117], ["C", "2a", 0.2193, 0.576, 0.1108], ["C", "2a", 0.3891, 0.544, 0.4106], ["C", "2a", 0.424, 0.5826, 0.6051], ["O", "2a", 0.005, 0.247, 0.1524], ["O", "2a", 0.0401, 0.55, 0.3667], ["O", "2a", 0.1099, 0.4909, 0.0404], ["O", "2a", 0.1352, 0.3074, 0.2883], ["O", "2a", 0.1614, 0.2738, 0.6754], ["O", "2a", 0.2271, 0.8678, 0.6002], ["O", "2a", 0.2532, 0.0345, 0.9031], ["O", "2a", 0.2742, 0.9082, 0.9838], ["O", "2a", 0.2776, 0.5682, 0.6988], ["O", "2a", 0.3364, 0.636, 0.0284], ["O", "2a", 0.4234, 0.1217, 0.3288]], "relaxed_in": "r²SCAN+U+rVV10 (U = 2.7 eV on Mo)", "starting_structure": "a measured one from the Crystallography Open Database"}, "values": {"filled_shells": {"K 3p": {"electrons_per_atom": 6.0, "centre_eV": -11.58, "lower_mark_eV": -11.7, "upper_mark_eV": -11.5}, "Mo 4d": {"electrons_per_atom": 3.3, "centre_eV": -4.39, "lower_mark_eV": -6.5, "upper_mark_eV": -2.3}, "H 1s": {"electrons_per_atom": 0.5, "centre_eV": -5.97, "lower_mark_eV": -9.6, "upper_mark_eV": -2.7}, "C 2p": {"electrons_per_atom": 2.2, "centre_eV": -5.7, "lower_mark_eV": -9.0, "upper_mark_eV": -2.4}, "O 2p": {"electrons_per_atom": 4.6, "centre_eV": -3.65, "lower_mark_eV": -7.0, "upper_mark_eV": -0.7}}, "shares_within_0.3_eV_of_the_valence_band_top_percent": {"O 2p": 96, "C 2p": 2, "Mo 4d": 1, "the rest": 2}, "shares_within_0.3_eV_of_the_conduction_band_bottom_percent": {"Mo 4d": 57, "O 2p": 37, "C 2p": 1, "the rest": 5}, "shares_of_the_highest_filled_state_percent": {"O 2p": 98, "the rest": 1}, "shares_of_the_lowest_empty_state_percent": {"Mo 4d": 56, "O 2p": 37, "C 2p": 1, "the rest": 6}}, "ground_state": {"method": "r²SCAN+U+rVV10", "program": "our DFT code", "energy_above_hull_meV_per_atom": 340, "magnetic_order": "none"}, "notes_on_the_results": {"notes": ["The highest energy at which K 3p holds most of the states is −11.43 eV, and the next band begins 1.50 eV above that."]}, "run_times": {"this_property": ["Our DFT code, r²SCAN+U+rVV10 single point with density of states (48 atoms, 48 k-points, 384-point k-mesh for the density of states): 4.1 min on 16 vCPUs (AMD EPYC)."]}}